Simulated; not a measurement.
{"material": "amorphous SiO₂/largely crystalline HfO₂ with an oxide layer of Ho", "family": "dipole layers between amorphous silica and largely crystalline hafnia", "design": {"dopant": "Ho", "codopant": null, "share": 50}, "added_cations_1e14_per_cm2": {"Ho": 7.26}, "method": "Learned potentials made this structure. NEP89 quenched the two films, and PET-MAD relaxed them, and then, with every mass set to 25 u, melted the middle of the stack at 5000 K, held it at 3200 K for 4.5 ps, cooled it to 1400 K in 9 ps and then to 100 K, and relaxed it. r²SCAN in our DFT code at 500 eV (PAW, Γ point, dipole correction) then relaxed it for up to 12 steps, towards 0.12 eV/Å. Atoms tagged 0 stayed where the potentials put them, and those tagged 2 moved as one body. The undoped stacks' and crystalline oxides' values were calculated beforehand in our DFT code, with the same PAW files. A threshold shift is the vacuum step of a blank, which is the same stack with a layer of HfO₂, less this stack's. The learned potential is poor for open 4f shells, so it melted Y in place of Ho, and only the DFT relaxation tells the two apart. There Ho is trivalent, with its 4f electrons held in the core, so their levels are left out of the gap.", "check_against_measurements": "This method missed its check: for six elements, differences between mean shifts were 0.32 V off, where 0.25 was allowed and predicting no change gives 0.44. That supports a large change's direction, and not its size. The other quantities are unchecked. No measured shift was compared for Ho.", "limits": "There is no silicon channel, gate metal or fixed charge, and the layer was put at the interface by hand. The potentials have no explicit long-range electrostatics. PET-MAD's energies favour large dipoles more than r²SCAN's do, so it probably exaggerates differences between layers. The slab's free faces can set its gap. The melt's height is fixed by an assumed volume for each oxide, which the added thickness mostly repeats.", "note": "This is one small glass. Its step scatters from glass to glass by 0.6 to 1.2 V, depending on the layer, so only the mean of many is a prediction. A state's shares are as our DFT code divides it among the atoms, and another division would give other shares.", "caution": "Some of these results are doubtful; see the notes after them.", "zero_of_the_shifts": "The blank only adds HfO₂ to HfO₂, which should shift nothing, yet its vacuum step lies 0.26 ± 0.05 V from that of the stack with no layer, for an unknown cause. So the zero of these shifts is unsure by about that much, and those from the blank were mostly more negative than the measured ones.", "threshold_shift_of_all_cells_V": {"mean": -0.288, "standard_error": 0.065, "cells": 128, "mean_from_the_stack_with_no_layer": -0.023}, "r2SCAN": {"vacuum_step_hafnia_less_silica_eV": -2.746, "slab_gap_eV": 3.501, "highest_filled_state_shares": {"Si": 0.03, "O": 0.96, "Hf": 0.0, "Ho": 0.01}, "lowest_empty_state_shares": {"Si": 0.0, "O": 0.4, "Hf": 0.6, "Ho": 0.0}, "threshold_shift_V": 1.052, "largest_force_left_eV_per_angstrom": 0.095, "dopants": {"Ho": {"effective_coordination_number": 5.37, "oxygen_bond_angstrom": 2.261, "share_of_its_oxygens_on_Si": 0.5, "share_of_its_oxygens_on_Hf": 0.72}}, "Si_O_Si_bridges": 39, "oxygens_on_one_Si": 18, "O_O_bonds": 0}, "structure_from_the_learned_potentials": {"cell_angstrom": [10.5, 10.5, 29.0], "elements": "Si O O O O O Si O O O O O Si Si O Si O O O Si O O O Si O Si Si Si O O Si Si O Si Si Si O O O Si Si O Si O O Si O O O O O Si O Si O O O O Si O Si O Si O O O O O O O O O O O O O O O Hf Hf O O O O O Hf Hf Hf Hf O O O O O O O Hf O Hf Hf O Hf O Hf Hf O O O O O Hf O O O O O O Hf O O O Hf O O Hf Hf O Hf O O Hf O Hf Hf O Hf O O O O O O Hf Hf O O O O Ho Ho Ho O Ho Ho Ho O O O Ho O O Ho O O", "tags": "11011111001111111000010010000111011000100000100000101010101000101110011111122212122121211121221121222221222111211212211212111112221221221112221111111111111111111111", "positions_angstrom": [[10.099, 1.125, 11.711], [1.21, 5.648, 12.253], [5.498, 1.942, 7.671], [5.609, 6.774, 11.181], [1.026, 1.173, 12.541], [4.56, 9.434, 11.433], [2.23, 6.409, 9.262], [9.693, 2.254, 15.764], [8.62, 5.064, 6.571], [3.021, 6.167, 7.877], [3.834, 1.739, 12.337], [7.541, 4.211, 11.256], [5.687, 8.384, 10.856], [7.764, 3.128, 12.447], [7.58, 4.015, 13.83], [7.62, 5.322, 14.807], [8.788, 6.672, 11.486], [2.45, 4.68, 5.668], [6.457, 4.384, 7.9], [3.416, 8.642, 6.132], [3.221, 0.674, 7.311], [8.272, 5.728, 9.122], [1.993, 8.897, 6.928], [6.089, 3.212, 6.849], [8.759, 4.853, 15.953], [8.752, 9.887, 7.193], [2.376, 6.126, 6.362], [6.188, 8.374, 7.683], [5.011, 3.895, 5.845], [3.734, 1.8, 9.798], [1.006, 4.583, 11.049], [3.53, 2.78, 11.132], [9.232, 0.253, 5.894], [8.619, 5.318, 10.667], [9.475, 3.567, 16.677], [0.744, 7.982, 7.455], [3.233, 3.182, 7.664], [9.786, 8.64, 7.366], [1.149, 7.609, 8.999], [7.53, 5.58, 7.687], [8.826, 3.444, 6.472], [0.48, 1.343, 7.511], [0.002, 1.269, 5.952], [3.533, 9.895, 5.102], [3.26, 6.654, 10.479], [3.462, 3.5, 6.064], [7.404, 2.807, 6.001], [4.726, 8.61, 7.065], [8.807, 0.345, 8.512], [3.287, 2.171, 5.158], [8.492, 3.244, 17.975], [3.953, 1.818, 8.213], [1.204, 7.292, 15.409], [2.821, 0.724, 5.705], [4.403, 4.178, 10.865], [9.991, 2.781, 5.544], [6.647, 1.964, 12.385], [9.069, 2.975, 8.014], [4.338, 5.751, 11.36], [6.768, 6.92, 7.265], [9.789, 1.638, 8.571], [0.836, 6.633, 6.524], [2.045, 8.651, 15.032], [7.237, 9.408, 7.019], [6.897, 9.028, 11.762], [10.265, 1.643, 10.13], [1.987, 3.313, 11.345], [3.229, 7.18, 5.451], [1.272, 0.677, 5.19], [9.941, 4.363, 10.818], [9.196, 2.305, 12.492], [6.034, 8.562, 9.283], [3.742, 2.133, 20.176], [6.288, 5.347, 19.994], [8.929, 1.864, 20.31], [10.072, 5.344, 23.849], [2.015, 5.35, 23.888], [7.584, 3.601, 22.08], [4.35, 0.424, 16.056], [0.867, 0.094, 23.469], [8.827, 7.094, 18.208], [10.11, 3.593, 21.892], [2.017, 8.843, 23.888], [3.634, 8.795, 20.196], [4.817, 5.356, 23.83], [10.012, 0.236, 19.668], [3.448, 8.848, 22.354], [9.835, 3.556, 19.619], [2.614, 8.883, 18.435], [6.24, 8.982, 19.798], [4.819, 1.855, 23.832], [1.618, 4.28, 14.823], [10.109, 7.095, 21.892], [4.858, 7.1, 21.872], [3.171, 8.901, 16.265], [6.303, 1.643, 19.733], [8.7, 5.351, 22.376], [1.202, 10.118, 18.958], [8.7, 1.851, 22.376], [0.868, 7.096, 23.471], [7.586, 7.103, 22.081], [6.108, 0.104, 23.464], [4.817, 8.853, 23.828], [6.087, 0.137, 12.827], [0.869, 3.595, 23.471], [2.329, 0.096, 22.07], [4.857, 3.599, 21.876], [9.573, 10.121, 11.874], [3.577, 5.844, 15.679], [3.719, 7.077, 18.122], [6.11, 3.602, 23.463], [8.892, 5.31, 20.177], [4.588, 10.261, 14.151], [7.257, 5.353, 23.893], [6.517, 9.436, 16.771], [2.332, 3.599, 22.074], [10.073, 8.852, 23.848], [7.627, 8.736, 18.364], [2.918, 3.972, 17.774], [2.019, 1.845, 23.888], [0.191, 4.182, 17.528], [6.11, 7.103, 23.461], [3.114, 1.874, 15.694], [7.506, 10.236, 14.124], [4.974, 6.886, 19.725], [2.282, 5.951, 13.89], [3.982, 5.632, 12.926], [3.449, 1.848, 22.356], [7.26, 1.855, 23.898], [7.582, 0.105, 22.082], [2.346, 3.623, 19.584], [7.257, 8.854, 23.894], [3.448, 5.35, 22.356], [5.084, 0.144, 19.809], [2.329, 7.098, 22.069], [8.7, 8.854, 22.375], [9.169, 8.84, 20.156], [3.718, 5.162, 20.237], [0.86, 2.246, 19.558], [4.856, 0.101, 21.875], [10.077, 1.845, 23.845], [10.108, 0.092, 21.889], [10.154, 6.907, 19.726], [5.501, 3.448, 19.888], [2.745, 8.112, 13.652], [1.13, 7.441, 18.497], [5.596, 3.865, 17.978], [4.054, 10.474, 18.094], [4.454, 3.754, 16.159], [1.183, 2.135, 14.578], [7.758, 0.701, 16.074], [6.279, 5.36, 15.79], [2.828, 10.243, 12.63], [7.378, 5.287, 17.985], [5.063, 7.339, 16.223], [1.455, 5.059, 9.568], [6.224, 7.118, 18.046], [0.91, 5.058, 19.809], [1.779, 5.751, 17.083], [1.5, 10.128, 14.685], [5.834, 1.715, 16.048], [8.659, 8.313, 12.777], [8.784, 10.423, 18.033], [7.886, 6.799, 14.295]]}, "structure_after_r2SCAN": {"cell_angstrom": [10.5, 10.5, 29.0], "elements": "Si O O O O O Si O O O O O Si Si O Si O O O Si O O O Si O Si Si Si O O Si Si O Si Si Si O O O Si Si O Si O O Si O O O O O Si O Si O O O O Si O Si O Si O O O O O O O O O O O O O O O Hf Hf O O O O O Hf Hf Hf Hf O O O O O O O Hf O Hf Hf O Hf O Hf Hf O O O O O Hf O O O O O O Hf O O O Hf O O Hf Hf O Hf O O Hf O Hf Hf O Hf O O O O O O Hf Hf O O O O Ho Ho Ho O Ho Ho Ho O O O Ho O O Ho O O", "tags": "11011111001111111000010010000111011000100000100000101010101000101110011111122212122121211121221121222221222111211212211212111112221221221112221111111111111111111111", "positions_angstrom": [[9.994, 1.151, 11.682], [1.143, 5.606, 12.085], [5.498, 1.942, 7.671], [5.518, 6.789, 11.211], [0.922, 1.257, 12.499], [4.364, 9.409, 11.322], [2.184, 6.369, 9.23], [9.446, 2.26, 15.554], [8.62, 5.064, 6.571], [3.021, 6.167, 7.877], [3.812, 1.666, 12.296], [7.478, 4.247, 11.109], [5.54, 8.384, 10.814], [7.617, 3.137, 12.278], [7.338, 4.026, 13.645], [7.363, 5.36, 14.581], [8.775, 6.671, 11.472], [2.45, 4.68, 5.668], [6.457, 4.384, 7.9], [3.416, 8.642, 6.132], [3.221, 0.674, 7.311], [8.301, 5.792, 9.088], [1.993, 8.897, 6.928], [6.089, 3.212, 6.849], [8.504, 4.892, 15.728], [8.752, 9.887, 7.193], [2.376, 6.126, 6.362], [6.188, 8.374, 7.683], [5.011, 3.895, 5.845], [3.754, 1.769, 9.793], [0.961, 4.513, 10.912], [3.534, 2.749, 11.104], [9.232, 0.253, 5.894], [8.607, 5.335, 10.613], [9.19, 3.586, 16.43], [0.744, 7.982, 7.455], [3.233, 3.182, 7.664], [9.786, 8.64, 7.366], [1.141, 7.605, 9.005], [7.53, 5.58, 7.687], [8.826, 3.444, 6.472], [0.48, 1.343, 7.511], [0.002, 1.269, 5.952], [3.533, 9.895, 5.102], [3.193, 6.557, 10.467], [3.462, 3.5, 6.064], [7.404, 2.807, 6.001], [4.726, 8.61, 7.065], [8.807, 0.345, 8.512], [3.287, 2.171, 5.158], [8.175, 3.233, 17.692], [3.953, 1.818, 8.213], [0.96, 7.258, 15.221], [2.821, 0.724, 5.705], [4.423, 4.136, 10.903], [9.991, 2.781, 5.544], [6.506, 1.984, 12.124], [9.069, 2.975, 8.014], [4.286, 5.713, 11.364], [6.768, 6.92, 7.265], [9.789, 1.638, 8.571], [0.836, 6.633, 6.524], [1.786, 8.622, 14.845], [7.237, 9.408, 7.019], [6.726, 9.09, 11.704], [10.251, 1.649, 10.125], [1.99, 3.288, 11.24], [3.229, 7.18, 5.451], [1.272, 0.677, 5.19], [9.887, 4.32, 10.75], [9.048, 2.319, 12.416], [5.991, 8.536, 9.275], [3.442, 2.081, 19.912], [6.022, 5.34, 19.705], [8.626, 1.836, 20.022], [9.799, 5.307, 23.555], [1.742, 5.313, 23.594], [7.31, 3.565, 21.786], [4.183, 0.404, 15.87], [0.594, 0.058, 23.175], [8.537, 7.093, 17.922], [9.836, 3.557, 21.598], [1.743, 8.807, 23.594], [3.361, 8.751, 19.922], [4.544, 5.319, 23.536], [9.742, 0.225, 19.38], [3.174, 8.812, 22.06], [9.531, 3.529, 19.335], [2.34, 8.841, 18.17], [5.974, 8.991, 19.532], [4.545, 1.818, 23.538], [1.368, 4.298, 14.72], [9.836, 7.059, 21.598], [4.585, 7.064, 21.578], [2.931, 8.856, 16.052], [5.99, 1.672, 19.402], [8.427, 5.315, 22.082], [0.918, 10.051, 18.698], [8.426, 1.815, 22.082], [0.594, 7.06, 23.177], [7.312, 7.067, 21.787], [5.835, 0.067, 23.17], [4.544, 8.816, 23.534], [5.834, 0.217, 12.669], [0.596, 3.559, 23.177], [2.056, 0.059, 21.776], [4.584, 3.562, 21.581], [9.505, 10.138, 11.858], [3.331, 5.806, 15.524], [3.448, 7.035, 17.865], [5.836, 3.566, 23.169], [8.606, 5.284, 19.874], [4.362, 10.183, 14.003], [6.984, 5.317, 23.599], [6.173, 9.556, 16.58], [2.058, 3.562, 21.779], [9.799, 8.815, 23.554], [7.342, 8.746, 18.092], [2.641, 3.89, 17.522], [1.746, 1.808, 23.594], [-0.108, 4.183, 17.316], [5.836, 7.067, 23.166], [2.91, 1.841, 15.479], [7.264, 10.359, 13.978], [4.703, 6.879, 19.437], [2.095, 5.946, 13.745], [3.877, 5.604, 12.919], [3.176, 1.812, 22.062], [6.987, 1.818, 23.604], [7.308, 0.068, 21.788], [2.035, 3.551, 19.315], [6.984, 8.818, 23.6], [3.174, 5.314, 22.062], [4.813, 0.152, 19.527], [2.056, 7.062, 21.775], [8.426, 8.818, 22.08], [8.879, 8.809, 19.876], [3.455, 5.105, 19.941], [0.544, 2.178, 19.251], [4.583, 0.065, 21.581], [9.804, 1.809, 23.55], [9.834, 0.055, 21.595], [9.859, 6.892, 19.426], [5.174, 3.481, 19.568], [2.514, 8.096, 13.474], [0.866, 7.379, 18.245], [5.317, 3.922, 17.679], [3.731, 10.468, 17.863], [4.184, 3.729, 15.894], [0.968, 2.145, 14.499], [7.514, 0.785, 15.881], [6.021, 5.391, 15.552], [2.636, 10.232, 12.524], [7.096, 5.301, 17.701], [4.773, 7.319, 15.964], [1.38, 5.01, 9.436], [5.948, 7.137, 17.762], [0.638, 4.999, 19.56], [1.524, 5.688, 16.858], [1.236, 10.09, 14.52], [5.596, 1.773, 15.807], [8.49, 8.363, 12.66], [8.53, 10.408, 17.756], [7.635, 6.85, 14.105]]}, "notes_on_the_results": {"known_limit": "Where our DFT code holds a lanthanide's 4f shell in the core, it uses pslibrary's PAW files with an added f projector. That projector was set by agreement with VASP, so a repeat in VASP isn't wholly independent. "}, "run_times": ["melt and quench of 2 cells with the learned potential PET-MAD, 64 runs (164 atoms): 2,412 to 5,199 s each on 4 vCPUs (AMD EPYC, Intel Xeon).", "r²SCAN relaxation in our DFT code, 128 runs (164 atoms): 117 to 1,041 s each on 16 vCPUs (AMD EPYC, Intel Xeon).", "HSE06 single point in our DFT code, 4 runs (164 atoms): 493 to 879 s each on 16 vCPUs (AMD EPYC, Intel Xeon)."]}